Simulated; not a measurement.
{"formula": "PtSe2", "space_group": "P-3m1", "property": "the optical frequencies, with the atoms that move in each", "method": {"name": "lattice dynamics at Γ, starting from the crystal as relaxed in PBEsol", "program": "our DFT code", "run_in": "PBEsol", "as_run": ["Our DFT code calculated the vibrations at Γ by perturbation theory in PBEsol, for the relaxed crystal."], "in_general": "The harmonic frequencies at the zone centre of the primitive cell are calculated in the ground state's own method and magnetic order, for a metal or an insulator. They leave out the longitudinal shift, anharmonicity and the rest of the zone, so they can't show that a crystal is stable. Against 15 or more crystals' measurements, r²SCAN's and HSE06's highest frequency was typically 2 or 3% off, more if soft. Our DFT code gives the force constants, or VASP the forces on displaced atoms, from which our own scripts take them. The scripts impose the crystal's symmetry and the acoustic sum rule, and find the modes."}, "notes": ["Our DFT code calculated the vibrations at Γ by perturbation theory in PBEsol, for the relaxed crystal."], "values": {"lowest_optical_vibration_at_Γ_in_cm⁻¹": 163, "highest_vibration_at_Γ_without_the_longitudinal_shift_in_cm⁻¹": 218}, "structure": {"cell": {"a": 3.76, "c": 4.869}, "sites": [["Pt", "1a", 0, 0, 0], ["Se", "2d", "1/3", "2/3", 0.2604]], "relaxed_in": "PBEsol", "starting_structure": "a measured one from the Crystallography Open Database"}, "notes_on_the_results": {"notes": ["Optical vibrations at Γ in cm⁻¹, each with the element that has the largest share of its kinetic energy: 163 (×2, 100% Se), 202 (100% Se), 214 (×2, 55% Se), 218 (55% Se).", "Each element's frequency in cm⁻¹, if one of its atoms moved in every primitive cell, all in step, with the other atoms held, as a root mean square over sites and directions: Pt 144 and Se 169. That leaves out the forces between an atom and its own copies, the nearest 3.8 Å away, so an atom that moved alone could be far faster. The root mean square of all the frequencies at Γ, with the three acoustic ones as zero, is 161 cm⁻¹."]}, "run_times": {"this_calculation": ["Our DFT code, PBEsol DFPT Γ-point phonons with their ground state (3 atoms, 3,888 k-points): 35 s on 16 vCPUs (AMD EPYC)."]}}